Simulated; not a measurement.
{"formula": "Au5Zn3", "space_group": "P4/mmm", "property": "electric field gradients and quadrupole couplings", "method": {"name": "r²SCAN", "program": "dft", "known_error": "These runs use's own PAW data, which differ from the ground state's."}, "notes": ["The gradients are for atoms at rest. Vzz is the tensor's principal value of largest size. A coupling is the size of eQVzz/h, for the isotope's tabulated quadrupole moment Q (Stone, IAEA, INDC(NDS)-0833, 2021). A site's number counts its element's sites in the structure's order.", "Spin–orbit coupling is left out, which can move the gradients at and beside Au. In our tests it moved some heavy elements' by next to nothing, and Bi's in Bi₂Se₃ by over half."], "caution": "Some of these results are doubtful; see the notes after them.", "structure": {"cell": {"a": 3.234, "c": 12.318}, "sites": [["Au", "1a", 0, 0, 0], ["Au", "2g", 0, 0, 0.2363], ["Au", "2h", 0.5, 0.5, 0.383], ["Zn", "1b", 0, 0, 0.5], ["Zn", "2h", 0.5, 0.5, 0.1241]], "relaxed_in": "r²SCAN", "starting_structure": "a calculated one from the Open Quantum Materials Database"}, "values": {"sites": {"Au1": {"Vzz_1e21_V_per_m2": -11.9, "asymmetry": 0.0, "Vzz_axis": "along c (towards a neighbouring Au)", "isotope": "197Au", "quadrupole_coupling_size_MHz": 157, "highest_NQR_line_MHz": 78.6}, "Au2": {"Vzz_1e21_V_per_m2": -6.34, "asymmetry": 0.0, "Vzz_axis": "along c (towards a neighbouring Au)", "isotope": "197Au", "quadrupole_coupling_size_MHz": 83.8, "highest_NQR_line_MHz": 41.9}, "Au3": {"Vzz_1e21_V_per_m2": -8.76, "asymmetry": 0.0, "Vzz_axis": "along c (towards a neighbouring Au)", "isotope": "197Au", "quadrupole_coupling_size_MHz": 116, "highest_NQR_line_MHz": 57.9}, "Zn1": {"Vzz_1e21_V_per_m2": 1.45, "asymmetry": 0.0, "isotope": "67Zn", "quadrupole_coupling_size_MHz": 4.27, "highest_NQR_line_MHz": 1.28}, "Zn2": {"Vzz_1e21_V_per_m2": 0.89, "asymmetry": 0.0, "isotope": "67Zn", "quadrupole_coupling_size_MHz": 2.61, "highest_NQR_line_MHz": 0.783}}}, "ground_state": {"method": "r²SCAN", "program": "dft", "energy_above_hull_meV_per_atom": 8, "magnetic_order": "none"}, "notes_on_the_results": {"notes": ["By Löwdin's projections in the DFT code, Au1's d orbitals hold 9.78 electrons, and dxy + dx²−y² − (dxz + dyz)/2 − dz² is +0.01, with z along the axis of Vzz; Au2's d orbitals hold 9.79 electrons, and dxy + dx²−y² − (dxz + dyz)/2 − dz² is +0.01, with z along the axis of Vzz; Au3's d orbitals hold 9.79 electrons, and dxy + dx²−y² − (dxz + dyz)/2 − dz² is +0.01, with z along the axis of Vzz. These counts move charge from anions to cations, so they compare only between sites with like neighbours, and to about 0.03 electron. A positive imbalance makes Vzz more positive, but uneven p orbitals, which aren't counted, often outweigh it.", "The gradient at Au1, Au2 and Au3 is less sure than the known error says. Those of linear gold(I) were 11 to 38% too small, and those of square-planar gold(III) up to 1.9 mm/s off, most of all where the measured one is near zero.", "At Zn1 and Zn2, a coarser mesh of k-points may change the gradient by up to a quarter, or by 0.04 × 10²¹ V/m² where it is small.", "The remaining notes are on the crystal's structure and ground state.", "The crystal lies 8 meV per atom above another structure of this formula, one from the Materials Project in space group Ibam."]}, "run_times": {"this_property": ["r²SCAN single point with electric field gradients (8 atoms, 3,240 k-points): 69 s on 4 vCPUs (Intel Xeon).", "r²SCAN single point with electric field gradients on a coarser k-mesh as a check (8 atoms, 1,452 k-points): 30 s on 4 vCPUs (Intel Xeon).", "r²SCAN single point (8 atoms, 676 k-points): 20 s on 4 vCPUs (AMD EPYC).", "Together these used 7.9 vCPU-minutes."]}}